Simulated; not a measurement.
{"formula": "Mg6TiO8", "space_group": "Fm-3m", "property": "point defect", "of": {"defect": "Al on Mg's site"}, "method": {"name": "r²SCAN supercell at one k-point, searched from several starting structures in PBEsol, corrected for its size, and set against HSE06's band edges", "program": "VASP 6.6.1, with our DFT code for the band edges and the permittivity, and pydefect 0.10.1 for the correction", "known_error": "Twenty donors' levels were 0.15 eV from measured ones on average, but the seven deeper than 0.1 eV were 0.4 off and the worst 1.4; formation energies were 0.5 eV off for Schottky and Frenkel pairs, nearly all in halides, and a like calculation of neutral oxygen vacancies was 0.8 eV off."}, "notes": ["Charges from +1 to −1 were calculated, in a supercell of 90 atoms whose images lie 10.3 Å apart. There, at one mean-value k-point, away from Γ, VASP relaxed nine defect structures with PBEsol, and then, with r²SCAN, the best at each charge that the defect held. A relaxation stops, often at its first step in the second functional, once it is predicted to gain under 4 meV more in the first or 8 meV in the second, and that gain is counted. One that runs out of steps may have up to 50 meV left. The size correction (after Kumagai and Oba) uses a static permittivity of 11.9.", "Only the nearest neighbours are listed, so longer bonds may be left out. In such a compound of Ti, HSE06's gap may be too wide as well as too narrow, and the levels' depths err with it. The edges' error also passes into the formation energies of charged states, and of those with a shallow or localised carrier.", "The remaining notes are on the crystal's structure and ground state.", "In a wide-gap oxide of Ti, V, Nb, Ta, Mo or W, the gap in r²SCAN is typically 0 to 15% below the measured edge of absorption, by our tests."], "caution": "Some of these results are doubtful; see the notes after them.", "values": {"host_band_gap_eV": 5.47, "stable_charges": [1, 0], "transition_levels": [{"charges": "+1/0", "above_valence_band_eV": 4.66, "below_conduction_band_eV": 0.81}], "formation_energy_with_fermi_level_at_valence_band_top_eV": {"+1": -3.29, "0": 1.37}, "formation_energy_with_fermi_level_in_mid_gap_eV": -0.56, "growth_for_these_energies": {"favours_the_defect": "most", "chemical_potentials_from_elements_at_0_K_eV": {"Al": -1.44, "Mg": -1.3}, "in_equilibrium_with": ["the phases into which the crystal would decompose, in its place", "solid MgO from the Materials Project", "solid MgTiO₃ from the Materials Project", "solid TiO from the Materials Project", "solid MgAl₂O₄ from the Materials Project"]}, "unpaired_electrons": {"+1": 0, "0": 1}, "capture_of_a_carrier": {"charge_before": 0, "captures": "hole", "zero_phonon_line_eV": 4.66, "relaxation_energy_eV": 0.6, "mean_phonon_energy_meV": 79, "huang_rhys_factor": 7.7, "classical_barrier_to_nonradiative_capture_eV": 6.82, "emission_peak_if_radiative_eV": 4.06, "emission_width_at_300_K_eV": 0.54}}, "structure": {"cell": {"a": 8.427}, "sites": [["Mg", "24d", 0, 0.25, 0.25], ["Ti", "4a", 0, 0, 0], ["O", "8c", 0.25, 0.25, 0.25], ["O", "24e", 0.2319, 0, 0]], "relaxed_in": "r²SCAN", "starting_structure": "a calculated one, made by putting other elements into a structure from the Materials Project or the Crystallography Open Database and relaxing it with the learned potential PET-OMat"}, "ground_state": {"method": "r²SCAN", "program": "our DFT code", "energy_above_hull_meV_per_atom": 32, "magnetic_order": "none"}, "notes_on_the_results": {"notes": ["Aligned by the mean electrostatic potential, HSE06's valence-band top lies 0.80 eV below r²SCAN's, and its conduction-band bottom 0.55 eV above r²SCAN's, whose gap is 4.12 eV with the supercell's settings. Unless it is said below, a deep level stays put while those edges move, so its depth changes by that edge's shift.", "At a charge of +1, it has 6 O at 1.98 Å, where Mg had 6 O at 2.11 Å. At a charge of 0, with one unpaired electron and 76% of the atoms' spin on two Ti, it has 6 O at 1.97 to 2.00 Å, where Mg had 6 O at 2.11 Å.", "These energies put the crystal 32 meV per atom above its competing phases of other formulas, so it is taken as level with them, which narrows the chemical potentials' range or fixes them.", "At a charge of 0 the defect can capture a hole from the valence-band top, which frees 4.66 eV. The atoms then move, by 0.6 amu^½ Å in mass-weighted distance, and give 0.60 eV to phonons, so the emission peaks at 4.06 eV. Of that relaxation, 0.39 eV is the correction for the cell's size, mostly for the ions' polarisation beyond it. The motion and its forces are only those within the cell. By the forces that set off that motion, the phonons' mean energy is 79 meV, and so the Huang–Rhys factor is 7.7. That makes the band 0.51 eV wide at half its height in the cold, and 0.54 eV at 300 K. The two states' parabolas cross 6.8 eV up, which is the classical barrier to capture without light. Any error in HSE06's gap passes into these energies. Stiff modes rule the phonons' mean energy, so the Huang–Rhys factor is a lower bound. The hole is taken from its band's edge, though by this method it first traps itself in this crystal, by 0.58 eV, which would lower the zero-phonon line by as much. In our tests in GaN, this method's emission peaks were 0.15 to 0.9 eV too low.", "At a charge of −1 the extra electrons spread widely from each of the search's usual starting structures that settled in PBEsol, whose conduction band lies too low. A DX centre isn't ruled out.", "With the Fermi level at the valence-band top, the formation energy is 7.92 eV at a charge of −1. By these runs that charge is never stable, and in a larger cell the defect may not keep it.", "O₂ is taken as no richer than at 1000 K and 1 bar, and all else is at 0 K. With the Fermi level less than 3.29 eV above the valence-band top its energy is below zero, so it would form until it had pushed the Fermi level back."]}, "run_times": {"this_property": ["Our DFT code, r²SCAN single point (15 atoms, 4×4×4 k-mesh): 7 s on 4 vCPUs (AMD EPYC).", "Our DFT code, HSE06 single point with band energies (15 atoms, 4×4×4 k-mesh, bands at 1 k-point): 16 s on 16 vCPUs (AMD EPYC).", "Our DFT code, r²SCAN single point with band energies (15 atoms, 5×5×5 k-mesh, bands at 4 k-points): 6 s on 4 vCPUs (AMD EPYC).", "Our DFT code, r²SCAN DFPT Γ-point phonons, permittivity and Born charges with their ground state (15 atoms, 4×4×4 k-mesh, further k-points of its own for the field's response): 20 s on 16 vCPUs (AMD EPYC).", "pydefect, finite-size charge corrections, 11 runs: 2 to 3 s each on 4 vCPUs, summing to 26 s.", "Its runs, timed or not, include those on the perfect crystal, and any on an element, but not those behind its hull of competing phases."]}}